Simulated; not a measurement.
{"formula": "Ba3V2O8", "space_group": "R-3m", "property": "the optical frequencies, with the atoms that move in each", "method": {"name": "lattice dynamics at Γ, starting from the crystal as relaxed in LAK", "program": "VASP 6.6.1", "run_in": "LAK", "as_run": ["VASP calculated the vibrations at Γ from displacements in LAK, for the relaxed crystal."], "in_general": "The harmonic frequencies at the zone centre of the primitive cell are calculated in the ground state's own method and magnetic order, for a metal or an insulator. They leave out the longitudinal shift, anharmonicity and the rest of the zone, so they can't show that a crystal is stable. Against 15 or more crystals' measurements, r²SCAN's and HSE06's highest frequency was typically 2 or 3% off, more if soft. Our DFT code gives the force constants, or VASP the forces on displaced atoms, from which our own scripts take them. The scripts impose the crystal's symmetry and the acoustic sum rule, and find the modes."}, "notes": ["VASP calculated the vibrations at Γ from displacements in LAK, for the relaxed crystal."], "structure": {"cell": {"a": 5.845, "c": 21.493}, "sites": [["Ba", "3a", 0, 0, 0], ["Ba", "6c", 0, 0, 0.2051], ["V", "6c", 0, 0, 0.4071], ["O", "6c", 0, 0, 0.3277], ["O", "18h", 0.1604, 0.8396, 0.5659]], "relaxed_in": "LAK", "starting_structure": "a measured one from the Crystallography Open Database"}, "values": {"lowest_optical_vibration_at_Γ_in_cm⁻¹": 42, "highest_vibration_at_Γ_without_the_longitudinal_shift_in_cm⁻¹": 864}, "notes_on_the_results": {"notes": ["Optical vibrations at Γ in cm⁻¹, each with the element that has the largest share of its kinetic energy: 42 (×2, 64% Ba), 93 (100% O), 104 (×2, 53% Ba), 104 (×2, 95% Ba), 108 (93% Ba), 116 (100% O), 129 (×2, 58% O), 138 (100% Ba), 162 (36% Ba), 167 (×2, 97% O), 167 (×2, 76% O), 183 (50% V), 328 (×2, 100% O), 348 (×2, 92% O), 360 (×2, 80% O), 380 (79% O), 382 (×2, 79% O), 423 (90% O), 782 (×2, 64% O), 787 (×2, 63% O), 813 (73% O), 836 (64% O), 854 (100% O), 864 (95% O). In a polar crystal these are the transverse frequencies.", "Each element's frequency in cm⁻¹, if one of its atoms moved in every primitive cell, all in step, with the other atoms held, as a root mean square over sites and directions: Ba 101, V 514 and O 468. The root mean square of all the frequencies at Γ, with the three acoustic ones as zero, is 422 cm⁻¹."]}, "run_times": {"this_calculation": ["VASP, LAK forces in one displaced cell for Γ phonons, 12 runs (13 atoms, 50 k-points): 91 s to 3.4 min each on 16 vCPUs, summing to 26 min."]}}